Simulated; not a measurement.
{"formula": "SnV3O8", "space_group": "P1", "property": "surface energy and band edges", "of": {"face": "(0 1 1)", "terminations": ["VO, with O at 0.65 Å beneath it as cut", "O, with Sn at 0.14 Å beneath it as cut"]}, "method": {"name": "r²SCAN+U (U = 1 eV on V) on a slab", "program": "dft"}, "notes": ["The cut breaks 12.0 V–O (1.73 to 2.01 Å) and 6.0 Sn–O (2.03 Å) bonds per nm², for the two new faces together.", "The slab's two sides differ, so its energy and stress are their means, and any pair of numbers is in the order of the terminations.", "In the slab's middle, the orbitals that have a U started from the crystal's own filling. Near its faces they went on from a thinner slab's, which had started from that too. The free atoms were slightly shaken. The outer ions' other fillings weren't searched, and one may lie lower.", "The slab is bare and stoichiometric. A learned potential (PET-OMat) chose its cut and starting positions, from which r²SCAN+U relaxed it, with its middle held.", "The values leave out spin–orbit coupling.", "The remaining notes are on the crystal's structure and ground state.", "r²SCAN+U can choose the wrong magnetic order, or give one to a crystal that really has none.", "A U can give moments to a compound with one d electron that really has none, as it does the metal SrVO₃, and VO₂, whose ions really pair.", "With a U, an order of the d orbitals can distort a crystal far more than it really does."], "caution": "Some of these results are doubtful; see the notes after them.", "values": {"mean_surface_energy_J_per_m2": null, "ionisation_energy_eV": null, "electron_affinity_eV": null}, "structure": {"cell": {"a": 4.534, "b": 4.988, "c": 5.494, "alpha": 89.26, "beta": 89.34, "gamma": 89.15}, "sites": [["Sn", "1a", 0, 0, 0], ["V", "1a", 0.021, 0.5216, 0.346], ["V", "1a", 0.5043, 0.0197, 0.5032], ["V", "1a", 0.5152, 0.4917, 0.8309], ["O", "1a", 0.2299, 0.6506, 0.0481], ["O", "1a", 0.2344, 0.1705, 0.297], ["O", "1a", 0.2639, 0.6719, 0.5398], ["O", "1a", 0.2798, 0.1882, 0.7733], ["O", "1a", 0.7086, 0.8364, 0.7685], ["O", "1a", 0.7274, 0.3363, 0.5408], ["O", "1a", 0.7616, 0.3553, 0.0416], ["O", "1a", 0.7722, 0.8322, 0.2907]], "relaxed_in": "r²SCAN+U (U = 1 eV on V)", "starting_structure": "a calculated one from the Alexandria database", "slab": {"atoms": 60, "thickness_A": 18.6, "surface_cell": {"a": 4.53, "b": 7.37, "gamma": 90.1}}}, "ground_state": {"method": "r²SCAN+U", "program": "dft", "energy_above_hull_meV_per_atom": 32, "magnetic_order": "ferromagnetic"}, "notes_on_the_results": {"notes": ["The slab, or the cell that it's set against, may not have kept the crystal's state of spins and orbitals, since the slab has under a quarter of that cell's gap. So its figures are unreliable, and none is given as a value.", "The remaining notes are on the crystal's structure and ground state.", "The crystal's relaxation began in space group P2 with 12 atoms in the primitive cell, and didn't keep that symmetry."], "on_the_method": {"known_error": "None applies, since it gives no value."}}, "run_times": {"this_property": ["The learned potential PET-OMat, first guess at the structure, which DFT may not use (12 atoms): 9 s on 4 vCPUs (Intel Xeon).", "The learned potential PET-OMat, screening and relaxations of candidate slabs, 5 runs (at most 96 atoms): from 1.8 min (1 face) to 6.5 min (14 faces) on 16 vCPUs, summing to 16 min.", "r²SCAN+U single point, 35 runs (spin-polarised): from 19 s (12 atoms, 240 k-points) to 36 min (144 atoms, 12 k-points, cell with vacuum) on 16 vCPUs (AMD EPYC), summing to 2.8 h.", "r²SCAN+U single point, 6 runs (spin-polarised, cell with vacuum): from 5.3 min (60 atoms, 120 k-points) to 67 min (120 atoms, 60 k-points) on 32 vCPUs, summing to 2.5 h.", "r²SCAN+U relaxation in a fixed cell, 14 runs (spin-polarised): from 40 s (12 atoms, 240 k-points, 7 steps) to 19 min (60 atoms, 40 k-points, cell with vacuum, 17 steps) on 16 vCPUs (AMD EPYC), summing to 95 min.", "r²SCAN+U single point with band energies, 3 runs (spin-polarised): from 16 s (12 atoms, 160 k-points, bands at 1 k-point) to 9.2 min (60 atoms, 96 k-points, bands at 29 k-points, cell with vacuum) on 16 vCPUs (AMD EPYC), summing to 18 min.", "r²SCAN+U single point with band energies (12 atoms, 54 k-points, bands at 1 k-point, spin-polarised): 12 s on 4 vCPUs (AMD EPYC).", "HSE06 single point with band energies (12 atoms, 54 k-points, bands at 6 k-points, spin-polarised): 59 s on 16 vCPUs (AMD EPYC).", "HSE06 single point, 2 runs (spin-polarised, cell with vacuum): 78 min (48 atoms, 9 k-points) and 85 min (36 atoms, 15 k-points) on 16 vCPUs (AMD EPYC).", "Together these used 204 vCPU-hours.", "These runs were for 9 cuts of its faces together."]}}